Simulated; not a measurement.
{"series": "added H (2 for each (1×1) cell), on bare B2 (110) faces of the class: metal", "what_changes": "the material, and with it the slab's cell and thickness", "about": "These values are gathered from the members' own records, and the series may have further members that aren't given here. A pair of members is compared in the methods that have both. The methods disagree on it if two put it in opposite orders, each by more than any stated margin, and it's otherwise too close to tell if one is within that margin. Signs are counted likewise. A percentage is null where the mean size is within the margin. Agreement between methods doesn't show that they're right.", "quantities": [{"quantity": "the mean energy of 1/2 H₂(g) → H(surface), in eV", "methods_and_checks": ["r²SCAN+rVV10, on the lowest structures that a search on learned potentials and DFT's relaxations found. A mean or a change counts from the starting surface. RPBE and rev-vdW-DF2 are single points on the r²SCAN+rVV10 structures and lattice, and of those only rev-vdW-DF2 has dispersion. The cell keeps the untreated lattice, so a modified layer can be strained. Energies have no zero-point, thermal or spin–orbit terms, and none is a barrier. Against measurements, r²SCAN+rVV10 overbound atoms on metals by a mean 12% of their bonds (28% for halogens), where RPBE erred by 5%, and its shifts of levels were off by 38%. Both missed our marks."], "members": [{"member": "bare NiAl(110), at 17.3 per nm²", "note": "The added atoms lie on the surface, and break none of its back bonds.", "r²SCAN+rVV10": -0.23, "RPBE": 0.01, "rev-vdW-DF2": -0.12}, {"member": "bare RuAl(110), at 16.0 per nm²", "note": "The added atoms lie on the surface, and break none of its back bonds. Its own record lists a doubt.", "r²SCAN+rVV10": -0.65, "RPBE": -0.39, "rev-vdW-DF2": -0.53}], "agreement": {"margin": 0.03, "all methods": {"on_each_member's_sign": {"agree": 1, "disagree": 0, "too_close_to_tell": 1}, "on_each_pair's_order": {"agree": 1, "disagree": 0}}, "RPBE against r²SCAN+rVV10": {"on_each_member's_sign": {"agree": 1, "disagree": 0, "too_close_to_tell": 1}, "on_each_pair's_order": {"agree": 1, "disagree": 0}, "mean_difference": 0.25, "mean_absolute_difference_as_percent_of_the_mean_size": 56.8, "mean_absolute_difference_in_changes_between_members_as_percent_of_their_mean_size": 4.8}, "rev-vdW-DF2 against r²SCAN+rVV10": {"on_each_member's_sign": {"agree": 2, "disagree": 0}, "on_each_pair's_order": {"agree": 1, "disagree": 0}, "mean_difference": 0.115, "mean_absolute_difference_as_percent_of_the_mean_size": 26.1, "mean_absolute_difference_in_changes_between_members_as_percent_of_their_mean_size": 2.4}}}, {"quantity": "the change of the work function, in eV", "methods_and_checks": ["r²SCAN+rVV10, on the lowest structures that a search on learned potentials and DFT's relaxations found. A mean or a change counts from the starting surface. RPBE and rev-vdW-DF2 are single points on the r²SCAN+rVV10 structures and lattice, and of those only rev-vdW-DF2 has dispersion. The cell keeps the untreated lattice, so a modified layer can be strained. Energies have no zero-point, thermal or spin–orbit terms, and none is a barrier. Against measurements, r²SCAN+rVV10 overbound atoms on metals by a mean 12% of their bonds (28% for halogens), where RPBE erred by 5%, and its shifts of levels were off by 38%. Both missed our marks."], "members": [{"member": "bare NiAl(110), at 17.3 per nm²", "r²SCAN+rVV10": -0.37, "RPBE": -0.29, "rev-vdW-DF2": -0.26}, {"member": "bare RuAl(110), at 16.0 per nm²", "note": "Its own record lists a doubt.", "r²SCAN+rVV10": 0.18, "RPBE": 0.22, "rev-vdW-DF2": 0.19}], "agreement": {"margin": 0.03, "all methods": {"on_each_member's_sign": {"agree": 2, "disagree": 0}, "on_each_pair's_order": {"agree": 1, "disagree": 0}}, "RPBE against r²SCAN+rVV10": {"on_each_member's_sign": {"agree": 2, "disagree": 0}, "on_each_pair's_order": {"agree": 1, "disagree": 0}, "mean_difference": 0.06, "mean_absolute_difference_as_percent_of_the_mean_size": 21.8, "mean_absolute_difference_in_changes_between_members_as_percent_of_their_mean_size": 7.3}, "rev-vdW-DF2 against r²SCAN+rVV10": {"on_each_member's_sign": {"agree": 2, "disagree": 0}, "on_each_pair's_order": {"agree": 1, "disagree": 0}, "mean_difference": 0.06, "mean_absolute_difference_as_percent_of_the_mean_size": 21.8, "mean_absolute_difference_in_changes_between_members_as_percent_of_their_mean_size": 18.2}}}]}